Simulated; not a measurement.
{"formula": "Sc2Ti2C3", "space_group": "C2/m", "property": "magnetic moments under pressure", "method": {"name": "r²SCAN, from cells of slightly less and more volume with the shape and atoms relaxed, at 0 K", "program": "dft", "known_error": "In our tests of r²SCAN on three strongly magnetic metals, the net moment's fall with pressure was within 12% of the measured one in two of them, but three times too small in YFe₂, and in 29 crystals whose d ln m/d ln V was 1 or more, another meta-GGA found no magnetic order in half, and typically differed by a factor of two in the rest."}, "caution": "The crystal's structure or ground state is in some doubt; see the notes after the results.", "values": {"log_moment_slope_with_log_volume": null, "hydrostatic_bulk_modulus_GPa": 153}, "structure": {"cell": {"a": 10.445, "b": 3.143, "c": 5.602, "beta": 98.36}, "sites": [["Sc", "4i", 0.1317, 0, 0.3737], ["Ti", "4i", 0.3698, 0, 0.093], ["C", "2a", 0, 0, 0], ["C", "4i", 0.2456, 0, 0.7626]], "relaxed_in": "r²SCAN", "starting_structure": "a calculated one from the Alexandria database"}, "ground_state": {"method": "r²SCAN", "program": "dft", "energy_above_hull_meV_per_atom": 50, "magnetic_order": "ferromagnetic", "kind_of_order_is_decided_in_this_method": false}, "notes_on_the_results": {"notes": ["With 2% less and more volume (steps of 0.02 in ln V), and the shape and atoms relaxed, in the same magnetic order, the pressure changes by +3.18 and −2.95 GPa, which is a bulk modulus of 153 GPa. Each 1% of volume changes a by 0.33%, b by 0.31% and c by 0.36%, and the angles too.", "The moments are too weak for a slope, at 0.042 μB per atom. From the squeezed cell to the stretched one, the integral of the spin density's size is 0.034, 0.042 and 0.047 μB per atom.", "The remaining notes are on the crystal's structure and ground state.", "The magnetic order is undecided, since a rougher run with opposed spins, which are slight within the atomic spheres, ended near or below parallel spins and wasn't followed up. DFT often gives a metal weak moments that the real one lacks, so this one's may not be real."]}, "run_times": {"this_property": ["r²SCAN relaxation in a fixed cell, 7 runs (7 atoms, 1,024 k-points, spin-polarised): from 30 s (2 steps) to 63 s (4 steps) on 16 vCPUs (Intel Xeon), summing to 6.0 min."]}}